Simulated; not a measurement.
{"formula": "La12Co6Ga", "space_group": "Im-3", "property": "relaxed structure and formation energy", "method": {"name": "r²SCAN", "program": "dft", "known_error": "On magnetic metals in our tests, it missed measured formation enthalpies by 0.08 eV per atom and volumes by 2% on average. Its competing phases and elements may have used any of our builds. Put on one zero, their energies agreed within 0.13 meV per atom in nine of ten, but about one magnetic run in fifty ended in another state."}, "notes": ["A learned potential took the relaxation's first steps, and DFT finished it. No distortion of lower symmetry was looked for, except any that an order of spins or orbitals brings, so the crystal may be unstable against one.", "The hull is built from a list of measured and predicted phases of these elements, in the same method. Most of those were relaxed by a learned potential and then loosely by DFT, which in a few left the potential's cell as it was.", "In our tests the cohesive energies of 22 transition metals missed by 0.4 eV per atom on average, and a compound carries its elements' errors in proportion.", "The states at the Fermi level are averaged over about 0.1 eV.", "The formation energy is relative to double hcp La, ferromagnetic fcc Co (lower in r²SCAN than its usual form) and α-Ga.", "Our list of phases has no other structure of this formula, so none was compared.", "r²SCAN puts the magnetic metals Cr, Fe and Co too low in energy beside many of their compounds, so one that has been made can seem unstable, most of all where that element is among its competing phases. In our tests, the formation energies of CoSb, Co₂P, Zr₂Co, HfCo₂, FeGe, FeSi and Cr₃Si lay about 0.1 to 0.2 eV per atom above measured ones, but those of Pt's alloys with Cr or Fe (CrPt₃, FePt, FePt₃ and Fe₃Pt) lay about as far below.", "r²SCAN can give a metal moments that are too large, or that the real one lacks, and can choose the wrong order."], "caution": "Some of these results are doubtful; see the notes after them.", "structure": {"cell": {"a": 10.136}, "sites": [["La", "24g", 0, 0.19, 0.3077], ["Co", "12e", 0.1118, 0, 0.5], ["Ga", "2a", 0, 0, 0]], "relaxed_in": "r²SCAN", "before_relaxation": {"source": "a calculated one from the Alexandria database", "space_group": "Im-3", "cell": {"a": 10.089}, "sites": [["La", "24g", 0, 0.1885, 0.3095], ["Co", "12e", 0.1199, 0, 0.5], ["Ga", "2a", 0, 0, 0]]}}, "values": {"formation_energy_eV_per_atom": -0.056, "energy_above_hull_meV_per_atom": 75, "cohesive_energy_eV_per_atom": 4.18, "band_gap_eV": 0.0, "states_at_fermi_level_per_eV_per_atom": 0.81, "unenhanced_sommerfeld_coefficient_mJ_per_K2_per_mol_of_atoms": 1.92, "density_g_per_cm3": 6.67, "volume_Å3_per_atom": 27.41, "magnetic_order": "ferrimagnetic", "kind_of_order_is_decided_in_this_method": false, "net_moment_μB_per_formula_unit": 0.72, "dimensions_of_bonding": 3, "is_polar": false, "nearest_neighbours_Å": {"Co–Co": 2.27, "La–Co": 2.8, "La–Ga": 3.67}, "neighbours": {"La": "3 Co (1 at 2.80 and 2 at 2.97 Å), 1 Ga at 3.67 Å and 10 La (4 at 3.70, 5 at 3.85 and 1 at 3.90 Å) [1 more Co at 3.72 Å]", "Co": "1 Co at 2.27 Å and 6 La (2 at 2.80 and 4 at 2.97 Å)", "Ga": "12 La at 3.67 Å [icosahedron]"}, "lowest_mixture_of_other_formulas": [{"formula": "LaCo", "space_group": "P6_3/mmc", "share_of_atoms": 0.468, "formation_energy_eV_per_atom": -0.07, "structure_is_from": "our own calculations"}, {"formula": "La4Co", "space_group": "I4_1/amd", "share_of_atoms": 0.322, "formation_energy_eV_per_atom": -0.05, "structure_is_from": "Alexandria"}, {"formula": "La8CoGa3", "space_group": "P6_3mc", "share_of_atoms": 0.21, "formation_energy_eV_per_atom": -0.391, "structure_is_by_analogy": true}], "energy_above_that_mixture_meV_per_atom": 75}, "notes_on_the_results": {"notes": ["The relaxed crystal is itself among the listed phases, one from Alexandria.", "The magnetic order is undecided, since the lowest states are too close to rank with confidence.", "A non-collinear magnetic order, of which none was calculated, is likely to be lower."]}, "run_times": {"relaxation_and_ground_state": ["The learned potential PET-OMat, first guess at the structure, which DFT may not use (19 atoms): 9 s on 4 vCPUs (AMD EPYC).", "r²SCAN single point, 3 runs (19 atoms): from 15 s (4×4×4 k-mesh, light settings) to 34 s (4×4×4 k-mesh, spin-polarised, light settings) on 4 vCPUs, summing to 77 s.", "r²SCAN single point, 9 runs (spin-polarised): from 14 s (19 atoms, 4×4×4 k-mesh, light settings) to 94 s (38 atoms, 108 k-points) on 16 vCPUs (AMD EPYC), summing to 5.4 min.", "r²SCAN relaxation (19 atoms, 5×5×5 k-mesh, spin-polarised, 5 steps): 33 s on 16 vCPUs (AMD EPYC).", "r²SCAN single point, 2 runs (19 atoms, 4×4×4 k-mesh, spin-polarised, light settings): 95 s to 3.7 min each on 16 vCPUs (AMD EPYC).", "r²SCAN single point with band energies (19 atoms, 6×6×6 k-mesh, bands at 95 k-points, spin-polarised): 1.9 min on 16 vCPUs (AMD EPYC).", "Together these used 3.6 vCPU-hours."]}}